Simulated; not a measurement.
{"formula": "PtSe2F", "space_group": "P-1", "property": "electric field gradients and quadrupole couplings", "method": {"name": "r²SCAN+rVV10", "program": "dft", "known_error": "In our tests on 74 crystals, 83 quadrupole couplings of various elements lay typically 10% from the measured ones, and within 25% four times in five, though small ones can be far off."}, "notes": ["The gradients are for atoms at rest. Vzz is the tensor's principal value of largest size. A site's number counts its element's sites in the structure's order.", "Spin–orbit coupling is left out, which can move the gradients at and beside Pt. In our tests it moved some heavy elements' by next to nothing, and Bi's in Bi₂Se₃ by over half."], "caution": "Some of these results are doubtful; see the notes after them.", "values": {"sites": {"Pt1": {"Vzz_1e21_V_per_m2": null}, "Pt2": {"Vzz_1e21_V_per_m2": null}, "Se1": {"Vzz_1e21_V_per_m2": 66.0, "asymmetry": 0.22}, "Se2": {"Vzz_1e21_V_per_m2": -12.1, "asymmetry": 0.74}, "F": {"Vzz_1e21_V_per_m2": 22.3, "asymmetry": 0.05, "Vzz_axis": "towards a neighbouring Se"}}}, "structure": {"cell": {"a": 3.76, "b": 6.542, "c": 6.326, "alpha": 82.42, "beta": 80.27, "gamma": 85.69}, "sites": [["Pt", "1a", 0, 0, 0], ["Pt", "1e", 0.5, 0.5, 0], ["Se", "2i", 0.0178, 0.3398, 0.7764], ["Se", "2i", 0.4224, 0.151, 0.2022], ["F", "2i", 0.2155, 0.7145, 0.443]], "relaxed_in": "r²SCAN+rVV10", "starting_structure": "a calculated one from the Alexandria database"}, "ground_state": {"method": "r²SCAN+rVV10", "program": "dft", "energy_above_hull_meV_per_atom": 115, "magnetic_order": "none"}, "notes_on_the_results": {"notes": ["In 10²¹ V/m², Vzz comes out as +8.53 (asymmetry 0.72) at Pt1 and +35.1 (asymmetry 0.32) at Pt2. That isn't given as a value, since it's what is left of large parts that cancel, on which our codes have disagreed.", "By Löwdin's projections, F's p orbital along the axis of Vzz holds 1.60 electrons, and the two across it 1.96 each on average. These counts move charge from anions to cations, so they compare only between sites with like neighbours, and to about 0.03 electron. In our tests such counts followed large changes of a gradient, but not always those of about 10%.", "The remaining notes are on the crystal's structure and ground state.", "In r²SCAN+rVV10, a gap as narrow as this crystal's is often half the real one, or less."]}, "run_times": {"this_property": ["r²SCAN+rVV10 single point with electric field gradients (8 atoms, 270 k-points): 12 s on 16 vCPUs (Intel Xeon).", "r²SCAN+rVV10 single point (8 atoms, 270 k-points): 16 s on 16 vCPUs (Intel Xeon).", "Together these used 7.5 vCPU-minutes."]}}